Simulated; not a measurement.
{"formula": "Sr2SeO5", "space_group": "I4mm", "property": "surface energy and band edges", "of": {"face": "(1 1 0)", "termination": "half a plane of Sr, with O at 0.30 Å beneath it as cut"}, "method": {"name": "r²SCAN on a slab", "program": "dft"}, "notes": ["The cut leaves half of one plane on each side, and a face that ends in a whole plane can have very different values.", "The cut breaks 34.2 Sr–O (2.58 to 2.89 Å) bonds per nm², for the two new faces together.", "The slab is bare and stoichiometric. A learned potential (PET-OMat) chose its cut and starting positions, from which r²SCAN relaxed it, with its middle held.", "The remaining notes are on the crystal's structure and ground state.", "The gap in r²SCAN is typically 20 to 30% too narrow, by our tests."], "caution": "Some of these results are doubtful; see the notes after them.", "values": {"surface_energy_J_per_m2": null, "ionisation_energy_eV": null, "electron_affinity_eV": null}, "structure": {"cell": {"a": 5.742, "c": 7.209}, "sites": [["Sr", "4b", 0, 0.5, 0], ["Se", "2a", 0, 0, 0.2314], ["O", "2a", 0, 0, 0.0017], ["O", "8c", 0.2128, 0.2128, 0.2826]], "relaxed_in": "r²SCAN", "starting_structure": "a calculated one from the Alexandria database", "slab": {"atoms": 48, "thickness_A": 12.2, "surface_cell": {"a": 7.21, "b": 8.12, "gamma": 90.0}}}, "ground_state": {"method": "r²SCAN", "program": "dft", "energy_above_hull_meV_per_atom": 89, "magnetic_order": "none"}, "notes_on_the_results": {"notes": ["More than 3.5 Å below the face, neighbouring atoms move 0.8 Å against each other as the slab relaxes, so it may no longer be a piece of this crystal. So its figures are unreliable, and none is given as a value."], "on_the_method": {"known_error": "None applies, since it gives no value."}}, "run_times": {"this_property": ["The learned potential PET-OMat, first guess at the structure, which DFT may not use (8 atoms): 10 s on 4 vCPUs (AMD EPYC).", "The learned potential PET-OMat, screening and relaxations of candidate slabs, 4 runs (at most 128 atoms): from 2.3 min (1 face) to 11 min (12 faces) on 16 vCPUs (AMD EPYC), summing to 20 min.", "r²SCAN single point, 9 runs (cell with vacuum): from 24 s (48 atoms, 9 k-points) to 5.3 min (72 atoms, 48 k-points) on 16 vCPUs, summing to 13 min.", "r²SCAN single point, 5 runs: from 11 s (8 atoms, 120 k-points) to 2.2 min (8 atoms, 1,728 k-points) on 4 vCPUs, summing to 3.2 min.", "r²SCAN relaxation in a fixed cell, 5 runs (6 k-points, cell with vacuum): from 34 s (40 atoms, 7 steps) to 1.8 min (72 atoms, 9 steps) on 16 vCPUs (Intel Xeon), summing to 5.9 min.", "r²SCAN single point with band energies, 2 runs (cell with vacuum): 1.8 min (64 atoms, 12 k-points, bands at 22 k-points) and 1.9 min (72 atoms, 9 k-points, bands at 17 k-points) on 16 vCPUs (Intel Xeon).", "r²SCAN single point with band energies, 2 runs (8 atoms, bands at 1 k-point): 4 s (5×5×5 k-mesh) and 8 s (75 k-points) on 4 vCPUs.", "HSE06 single point with band energies (8 atoms, 5×5×5 k-mesh, bands at 2 k-points): 21 s on 16 vCPUs (Intel Xeon).", "Together these used 12 vCPU-hours.", "These runs were for 4 cuts of its faces together."]}}